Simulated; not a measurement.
{"step": "Si–H + NH₃ → Si–NH₂ + H₂", "site": "a dangling bond on Si, backed by three O", "place": "2.6 Å into the amorphous SiO₂ from interface 1, Si(001) under SiO₂", "stack": "SiO₂ on Si(001) (model 2)", "series": ["a molecule that takes the H off one passivated site (at H141, a dangling bond on Si, backed by three O) in a stack of SiO₂ on Si(001) (model 2), by the molecule", "the step X–H + NH₃ → X–NH₂ + H₂ (X is the site's own atom), at the dangling bonds in a stack of SiO₂ on Si(001) (model 2)"], "model": "The clean cell has 257 atoms and is 12.2 × 12.2 Å in the plane. It repeats 18 Å of Si and 12 Å of amorphous SiO₂, with no vacuum. In the plane the Si has r²SCAN's lattice constant (a = 5.444 Å). The film is one small, fully bonded network of about 2.2 g/cm³, which stands in for the glass. The channel's atoms with one, two and three bonds to O number 5, 4 and 3 at interface 1, and 3, 4 and 5 at interface 2. The cell is one of 48 networks that were annealed by switching bonds under a model of springs, with six H atoms on chosen sorts of site. The learned potential PET-MAD relaxed the lowest, and r²SCAN chose among eight for a low energy, a clean gap, a small field in the channel and a usual density. The cell was aged until 47 anneals and pushes with PET-MAD proposed nothing that r²SCAN put 0.01 eV lower. r²SCAN then relaxed its atoms and its period. A real interface has many local structures, and this is only one.", "method": "Plane-wave PAW DFT in our DFT code, with waves that fade out about a cutoff of 510 eV and end at 561, the one k-point (¼, ¼, ¼) and 0.01 eV of Gaussian smearing. A model of springs sketched routes for this step, with its possible partners and the sides from which they meet. PET-MAD and another learned potential followed those, and proposed 6 routes. The meta-GGA r²SCAN took a single point at each one's top, and relaxed the ends of the lowest 5, with all atoms free in a fixed lattice. It ran a climbing-image nudged elastic band of five inner images on 3 of them, and the one with about the lowest top is given, with a preference for the named bonds and for low ends. The screened hybrid HSE06 then relaxed that route's ends and band again. The values in the double range-separated hybrid HISS are single points on HSE06's structures. The values in r²SCAN+rVV10 and the GGA RPBE are single points on r²SCAN's structures. The periodic images of each stage's fitted dipole are removed by this study's own model of layered dielectrics. Every functional's start, top and end were solved with a search for lower electronic states. This is one step at one site of one model, and another mechanism can be lower. The energies have no vibrations, tunnelling or temperature.", "known_errors": "Against 10 measured activation energies of H₂'s reaction with dangling bonds and of the H's loss, with zero-point terms, HSE06 was 0.35 eV off on average (16% of their size). That missed our marks, but beat predicting no change between like cases. The others' mean misses were: HISS 0.36 eV (17%), r²SCAN 0.39 eV (18%). At the Si and Ge of a channel, its barriers counted from H₂ in the gas were on average 0.33 eV too low (21%), and its energies to free an H atom 0.48 eV too high (18%). Some of the measured barriers count from H₂ dissolved in the oxide, which could move that first error by 0.1 eV (6%) either way. Those are all in Si, SiGe, SiC or SiO₂, and no other material's, passivant's or step's energy was checked. In 162 cases drawn at random, a wider search from another seed found a top over 0.1 eV lower in r²SCAN for 11, by up to 1.05 eV (65% of its barrier). In 124 cases, VASP's r²SCAN barrier on the same structures differed by 0.01 eV on average (0.9%).", "notes": ["In HSE06 the program warned that an end may lie above its minimum, which would make the barrier from it too low.", "In HSE06 the path passes a well of at least 0.22 eV, so it is more than one step, and only one of its tops was climbed."], "conventions": "The reaction energy is the end's less the start's. Each is this route's own local minimum, with the reactants or the products side by side, and their lowest form can lie well under it. Atoms keep their numbers in the clean stack, but for added ones and the site's own H, which follow those, and z runs across the layers. Each near atom is given in one periodic image, so a bond may cross the cell's edge. An IAO charge is an atom's charge in our DFT code's intrinsic atomic orbitals.", "bonds_in_HSE06": {"broken": ["Si140–H258", "N259–H262"], "formed": ["Si140–N259", "H258–H262"]}, "barrier_eV": {"HSE06": 2.18, "HISS": 2.23, "r²SCAN": 2.17, "r²SCAN+rVV10": 2.16, "RPBE": 2.39}, "reverse_barrier_eV": {"HSE06": 2.31, "HISS": 2.46, "r²SCAN": 2.36, "r²SCAN+rVV10": 2.35, "RPBE": 2.28}, "reaction_energy_eV": {"HSE06": -0.13, "HISS": -0.23, "r²SCAN": -0.19, "r²SCAN+rVV10": -0.19, "RPBE": 0.12}, "eV over the neutral passivated site alone and NH₃ in the gas": {"start": {"HSE06": 0.03, "HISS": -0.01, "r²SCAN": -0.19, "r²SCAN+rVV10": -0.42, "RPBE": 0.34}, "top": {"HSE06": 2.21, "HISS": 2.22, "r²SCAN": 1.98, "r²SCAN+rVV10": 1.74, "RPBE": 2.73}, "end": {"HSE06": -0.1, "HISS": -0.23, "r²SCAN": -0.37, "r²SCAN+rVV10": -0.61, "RPBE": 0.46}}, "agreement_of_the_functionals": {"spread_of_the_barrier": "0.23 eV, or 11% of HSE06's barrier", "all_give_the_reaction_energy_one_sign": false}, "paths": {"HSE06": {"distance_along_it_angstrom": [0.0, 2.4, 4.81, 8.88, 11.76, 15.22, 18.57], "uncorrected_energy_eV": [0.0, 0.19, -0.03, 0.19, 2.18, 0.41, -0.13], "lengths_angstrom": {"Si140–H258": [1.46, 1.46, 1.46, 1.47, 1.79, 2.61, 4.28], "Si140–N259": [5.07, 4.81, 4.53, 2.22, 1.81, 1.68, 1.68], "H258–H262": [4.56, 4.42, 4.21, 2.49, 1.03, 0.74, 0.74], "N259–H262": [1.01, 1.0, 1.01, 1.01, 1.29, 2.93, 3.82]}}, "r²SCAN": {"distance_along_it_angstrom": [0.0, 2.08, 5.15, 7.92, 10.08, 13.64, 16.22], "uncorrected_energy_eV": [0.0, 0.11, 0.19, 0.72, 2.17, 0.22, -0.19], "lengths_angstrom": {"Si140–H258": [1.46, 1.46, 1.47, 1.49, 1.78, 2.77, 4.11], "Si140–N259": [5.12, 3.8, 2.13, 1.96, 1.8, 1.68, 1.68], "H258–H262": [4.64, 3.57, 2.5, 2.21, 1.1, 0.74, 0.74], "N259–H262": [1.01, 1.01, 1.01, 1.01, 1.23, 3.09, 3.7]}}}, "hydrogen's_vibrations_in_r²SCAN": {"moving_atoms_with_all_others_held": ["H258", "H262"], "harmonic_modes_per_cm": {"start": [782, 820, 836, 1232, 2286, 3447], "top": ["1324i", 790, 938, 1439, 1692, 1875], "end": [160, 200, 248, 308, 352, 4421]}, "zero_point_energy_to_add_eV": {"barrier": {"H": -0.165, "D": -0.117}, "reverse_barrier": {"H": 0.065, "D": 0.046}, "reaction_energy": {"H": -0.23, "D": -0.163}}}, "rates": {"about": "Estimates as (kT/h) exp(−barrier/kT), with any zero-point term above, and with no entropy or tunnelling. They are for atoms that already lie as at that end, so the supply of a reactant isn't in them. A barrier under 0.15 eV has none, nor has a path with no top between its ends, or an end that is held or that lies over a dip. The isotope ratio is from the harmonic partition functions of the modes above. An error of 0.1 eV is a factor of 18 at 125 °C, and of 6 at 400 °C.", "forward at 125 °C": {"log10_per_second": {"HSE06": -12.6, "HISS": -13.2, "r²SCAN": -12.5, "r²SCAN+rVV10": -12.3, "RPBE": -15.2}, "spread_in_decades": 2.9, "rate_over_that_with_D_for_every_moving_H": 4.5}, "forward at 400 °C": {"log10_per_second": {"HSE06": -1.9, "HISS": -2.3, "r²SCAN": -1.9, "r²SCAN+rVV10": -1.8, "RPBE": -3.5}, "spread_in_decades": 1.7, "rate_over_that_with_D_for_every_moving_H": 2.6}, "reverse at 125 °C": {"log10_per_second": {"HSE06": -17.1, "HISS": -19.0, "r²SCAN": -17.8, "r²SCAN+rVV10": -17.7, "RPBE": -16.8}, "spread_in_decades": 2.2, "rate_over_that_with_D_for_every_moving_H": 1.5}, "reverse at 400 °C": {"log10_per_second": {"HSE06": -4.6, "HISS": -5.8, "r²SCAN": -5.0, "r²SCAN+rVV10": -4.9, "RPBE": -4.4}, "spread_in_decades": 1.4, "rate_over_that_with_D_for_every_moving_H": 1.8}}, "electrons_in_HSE06": {"gap of Si, eV": 1.13, "start": {"iao_charges": {"H258": -0.18, "N259": -0.88, "H260": 0.29, "H261": 0.29, "H262": 0.3, "Si140": 1.57}, "localised orbitals over the valence edge of Si": [{"eV": -1.95, "spin": "both", "filling": 1.0, "largest_shares": {"N259": 0.36}}]}, "top": {"iao_charges": {"H258": -0.25, "N259": -0.87, "H260": 0.31, "H261": 0.33, "H262": 0.24, "Si140": 1.69}}, "end": {"iao_charges": {"H258": -0.01, "N259": -0.96, "H260": 0.3, "H261": 0.32, "H262": 0.01, "Si140": 1.76}}}, "ends_in_HSE06": {"start": [{"atom": "H258", "bonds_angstrom": {"Si140": 1.464}}, {"atom": "N259", "bonds_angstrom": {"H261": 1.01, "H260": 1.01, "H262": 1.011}, "bond_angles_degrees": [106.9, 107.2, 107.4]}, {"atom": "H260", "bonds_angstrom": {"N259": 1.01}}, {"atom": "H261", "bonds_angstrom": {"N259": 1.01}}, {"atom": "H262", "bonds_angstrom": {"N259": 1.011}}, {"atom": "Si140", "bonds_angstrom": {"H258": 1.464, "O244": 1.609, "O224": 1.612, "O200": 1.62}, "bond_angles_degrees": [106.9, 107.5, 108.8, 109.9, 111.2, 112.6]}], "end": [{"atom": "H258", "bonds_angstrom": {"H262": 0.743}}, {"atom": "N259", "bonds_angstrom": {"H260": 1.005, "H261": 1.006, "Si140": 1.678}, "bond_angles_degrees": [109.0, 116.7, 116.8]}, {"atom": "H260", "bonds_angstrom": {"N259": 1.005}}, {"atom": "H261", "bonds_angstrom": {"N259": 1.006}}, {"atom": "H262", "bonds_angstrom": {"H258": 0.743}}, {"atom": "Si140", "bonds_angstrom": {"O244": 1.604, "O224": 1.613, "O200": 1.624, "N259": 1.678}, "bond_angles_degrees": [105.1, 107.2, 109.0, 111.5, 111.8, 112.3]}]}, "near_atoms_in_HSE06_angstrom": {"start": {"H262": [0.24, -4.03, 0.64], "H258": [0.34, 0.46, -0.18], "N259": [1.23, -3.97, 0.49], "Si140": [0.53, 0.59, -1.63], "H261": [1.46, -4.59, -0.27], "H260": [1.44, -3.03, 0.18], "O244": [-0.53, -0.35, -2.4], "O245": [-1.9, -0.66, 2.0], "O224": [0.31, 2.09, -2.15], "O250": [0.59, -1.4, 2.17], "O204": [-0.28, 2.0, 2.18], "O197": [-3.06, -0.36, -0.39], "O200": [2.05, 0.17, -2.0], "Si150": [-3.01, 0.12, 1.14], "O194": [2.05, 0.67, 2.6], "O192": [-2.64, 1.68, 1.12], "Si158": [-0.89, -1.65, 2.74], "Si130": [2.11, -0.95, 2.41], "H134": [-0.54, -2.82, -2.09], "O240": [3.1, -1.3, 1.17], "Si176": [1.22, 2.04, 2.82], "O210": [-1.05, 3.5, 0.07], "Si146": [-1.58, -0.44, -3.63], "O203": [-1.29, -3.17, 2.35], "Si161": [1.31, 3.33, -2.42], "Si157": [2.91, -0.38, -3.26], "Si2": [-0.27, 4.87, -0.35], "O225": [3.42, -3.37, -1.7], "O215": [1.25, -4.17, -3.21], "O216": [0.61, 5.27, 0.94], "O219": [-5.27, 0.15, -1.83], "Si144": [-1.58, -4.45, 3.28], "O246": [-1.29, -6.08, -0.72], "Si170": [4.62, -4.13, -0.92], "O179": [-2.72, 5.07, -2.58], "O218": [3.19, 5.4, 1.37], "O221": [-4.7, 3.74, -3.65], "O207": [4.1, -5.65, -0.82]}, "top, those over 0.1 Å from the start": {"H262": [0.0, 0.0, 0.0], "H258": [-0.59, 0.77, -0.33], "N259": [0.9, -0.79, -0.47], "H261": [0.48, -1.67, -0.74], "H260": [1.84, -0.96, -0.13], "O244": [-0.48, -0.29, -2.62], "O224": [0.32, 2.12, -1.84], "O250": [0.64, -1.5, 2.32], "O200": [2.07, 0.55, -2.34], "O210": [-1.1, 3.6, 0.13], "Si146": [-1.65, -0.41, -3.72], "Si161": [1.3, 3.3, -2.32], "Si157": [2.93, -0.34, -3.35], "O225": [3.35, -3.48, -1.69]}, "end, those over 0.1 Å from the start": {"H262": [-2.68, 2.3, -1.7], "H258": [-3.41, 2.25, -1.81], "N259": [0.24, 0.41, -0.11], "Si140": [0.54, 0.6, -1.75], "H261": [-0.1, -0.49, 0.19], "H260": [0.96, 0.71, 0.52], "O244": [-0.47, -0.36, -2.54], "O204": [-0.31, 2.04, 2.32], "O200": [2.09, 0.27, -2.12]}}, "other_routes_in_r²SCAN": ["Its top lies 0.09 eV under the given one's, and in it Si140–N259 doesn't change as named.", "Its top lies 0.01 eV over the given one's."], "run_times": ["r²SCAN relaxation in our DFT code (257 atoms): 65 s on 16 vCPUs (AMD EPYC).", "r²SCAN single point with a search for lower states in our DFT code, 4 runs (257 to 261 atoms): 113 to 285 s each on 16 vCPUs (AMD EPYC, AMD EPYC 9755, AMD EPYC 9R45).", "sketches of the reaction's routes from a model of springs: 6 s on 2 vCPUs (AMD EPYC).", "searches for saddles and their ends with a learned potential, and not DFT (261 atoms): 128 s on one shared H100.", "r²SCAN single point in our DFT code, 6 runs (261 atoms): 34 to 92 s each on 16 vCPUs (AMD EPYC, AMD EPYC 9755, Intel Xeon 6975P-C, Intel Xeon Platinum 8488C).", "r²SCAN relaxation of a reaction's end in our DFT code, 10 runs (261 atoms): 97 to 308 s each on 16 vCPUs (AMD EPYC, Intel Xeon).", "search of the reaction's routes with the learned potential PET-MAD (261 atoms): 1,322 s on 16 vCPUs (AMD EPYC).", "r²SCAN elastic band in our DFT code, 3 runs (261 atoms): 1,751 to 5,329 s each on 16 vCPUs (Intel Xeon).", "HSE06 relaxation in our DFT code (257 atoms): 22 s on one H200.", "HSE06 single point with a search for lower states in our DFT code (257 atoms): 37 s on one H200.", "HSE06 relaxation of a reaction's end in our DFT code, 2 runs (261 atoms): 14 to 16 s each on one H100.", "HSE06 elastic band in our DFT code (261 atoms): 213 s on one H100.", "HSE06 single point with a search for lower states in our DFT code, 3 runs (261 atoms): 484 to 1,031 s each on 32 vCPUs (AMD EPYC, Intel Xeon).", "HISS single point with a search for lower states in our DFT code, 3 runs (261 atoms): 630 to 1,660 s each on 32 vCPUs (AMD EPYC, Intel Xeon).", "HISS single point with a search for lower states in our DFT code (257 atoms): 46 s on one H200.", "RPBE single point with a search for lower states in our DFT code, 4 runs (257 to 261 atoms): 91 to 166 s each on 16 vCPUs (AMD EPYC, Intel Xeon).", "r²SCAN+rVV10 single point with a search for lower states in our DFT code, 4 runs (257 to 261 atoms): 124 to 285 s each on 16 vCPUs (AMD EPYC, AMD EPYC 9755).", "r²SCAN displacements of hydrogen in our DFT code, 3 runs (261 atoms): 394 to 633 s each on 16 vCPUs (AMD EPYC, Intel Xeon)."]}